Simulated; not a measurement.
{"formula": "CaTiSiO5", "space_group": "C2/c", "property": "lattice thermal conductivity", "of": {"temperature_K": 600}, "method": {"name": "the phonons' Boltzmann equation with three-phonon, four-phonon and isotope scattering, and wave-like tunnelling between branches, on forces from r²SCAN", "program": "The DFT code, phono3py 4.13 and FourPhonon 1.3, with our own scripts for the force constants", "known_error": "In our tests near 300 K, some in PBEsol, crystals that were too anharmonic for this method or had imaginary modes came out at 0.3 to 4 times the measured value."}, "notes": ["An element's sites are numbered in the order in which the structure lists them.", "Wavevectors q are in the reciprocal axes of the conventional cell.", "The remaining notes are on the crystal's structure and ground state.", "A measured crystal that otherwise matches it is reported with a distortion to a lower symmetry, which the calculated one lacks.", "In a wide-gap oxide of Ti, V, Nb, Ta, Mo or W, the gap in r²SCAN is typically 0 to 15% below the measured edge of absorption, by our tests."], "caution": "Some of these results are doubtful; see the notes after them.", "values": {"conductivity_W_per_m_K": null}, "structure": {"cell": {"a": 6.574, "b": 8.697, "c": 7.038, "beta": 113.81}, "sites": [["Ca", "4e", 0, 0.3296, 0.25], ["Ti", "4a", 0, 0, 0], ["Si", "4e", 0, 0.681, 0.25], ["O", "4e", 0, 0.0702, 0.25], ["O", "8f", 0.1013, 0.2125, 0.6169], ["O", "8f", 0.1853, 0.4352, 0.9102]], "relaxed_in": "r²SCAN", "starting_structure": "a calculated one from the Materials Project"}, "ground_state": {"method": "r²SCAN", "program": "dft", "energy_above_hull_meV_per_atom": 0, "magnetic_order": "none"}, "notes_on_the_results": {"notes": ["The conductivity isn't settled, since at 600 K the calculated widths of its phonons are on average 8.1% of their frequencies, and we trust this perturbation theory only up to 8%. The fitted force constants give no imaginary phonon.", "The solution itself came to 2.49 W/(m K), as a mean over directions. That and the figures below may be far off, and count as no values. In our tests, crystals that were too anharmonic mostly came out at 0.4 to 0.9 times their measured conductivities, but CuI at 4 times. The force constants were fitted to the forces in 86 randomly displaced supercells, with Born charges found by perturbation theory with r²SCAN.", "By direction, the solution came to 2.34 W/(m K) along a, 2.26 along b and 2.73 along c, and its principal values are 2.26, 2.34 and 2.86. The lowest lies along b.", "The heat capacity is 3.22 MJ/(m³ K). In displacements as large as classical thermal motion's, the cubic forces are 20% of the harmonic ones. The strongest bonds set that figure, which says little of a loosely held atom. Over all the modes, most of which carry little heat, the phonons' widths are on average 8.1% of their frequencies. Four-phonon collisions make 19% of the scattering of those that carry the heat.", "Half of the heat is carried by phonons below 148 cm⁻¹, and nine tenths below 607, in a spectrum that reaches 1021 and whose widest gap runs from 779 to 847. Half is carried by free paths of over 1.3 nm, in modes that hold 3.8% of the heat capacity. Half is carried by phonons that are faster than 3.3 km/s, and half by those that live longer than 0.44 ps. These medians follow whichever modes still carry the heat, so more scattering can raise them.", "By frequency, in steps of 100 cm⁻¹ from zero, the shares of the heat are 35, 24, 13, 9, 4, 5 and 6%, with 4% above 700. By branch, counted from the lowest at each wavevector, the first 6 carry 13, 16, 10, 5, 6 and 3%, and the other 42 together 47%.", "These are the 8 modes with the largest shares of the heat on this mesh of 490 wavevectors, each with its number of equivalent wavevectors, its frequency, speed and lifetime, and their joint share: branch 2 at q = (0, 0, 1/7), ×2, 40 cm⁻¹, 5.9 km/s, 6.7 ps, 2.8%; branch 2 at q = (0, 1/5, 0), ×2, 38 cm⁻¹, 4.6 km/s, 9.5 ps, 2.7%; branch 1 at q = (0, 0, 1/7), ×2, 28 cm⁻¹, 4.1 km/s, 9.9 ps, 1.9%; branch 1 at q = (1/7, 0, 0), ×2, 32 cm⁻¹, 3.7 km/s, 11 ps, 1.9%; branch 2 at q = (1/7, 0, −1/7), ×2, 46 cm⁻¹, 6.2 km/s, 3.4 ps, 1.6%; branch 2 at q = (1/7, 1/5, 0), ×4, 60 cm⁻¹, 5.2 km/s, 2.6 ps, 1.5%; branch 3 at q = (0, 1/5, 0), ×2, 74 cm⁻¹, 9.5 km/s, 1.2 ps, 1.4%; branch 3 at q = (1/7, 0, 0), ×2, 69 cm⁻¹, 7.9 km/s, 1.7 ps, 1.4%. The modes nearest Γ also stand for the longer waves that the mesh misses, so their shares, and those of the lowest frequencies, depend on the mesh. The four-phonon rates are sampled at random, so the lifetime and share of a mode that is scattered mostly that way can be far off.", "It would be 17% higher without four-phonon scattering, the same with one isotope of each element, and 1% lower by relaxation times, which treat every collision as resisting the flow. Tunnelling between modes gives 46% of it, or 1.2 W/(m K), which is left out of the shares of the heat above. Our own correction for the longest sound waves, which phono3py's mesh samples poorly, gives 6% of the conductivity. In grains of 100 nm, whose walls scatter every phonon, it is 2.39 W/(m K), or 96% as much. Of the heat in those grains, tunnelling aside, half is carried below 165 cm⁻¹ and nine tenths below 613, and the lowest three branches carry 35%. With the bulk crystal's tunnelling, the conductivity within such a grain is 2.23 W/(m K) along a, 2.17 along b and 2.67 along c. Tunnelling isn't calculated again for the mean values without four-phonon scattering, with one isotope of each element and in grains, but is held at 1.2 W/(m K).", "By the fitted force constants, the lowest optical mode at Γ is 83 cm⁻¹, with 72% of its kinetic energy on Ca and 26% on O (18% on O3); and the lowest mode of the waves that double the cell, at q = (1/2, 1/2, 0), is 65 cm⁻¹, moving the atoms mostly along c, with 65% of its kinetic energy on Ca, 22% on Ti and 11% on O.", "At 600 K its phonons are strongly damped. Heat then also shifts their frequencies, which is left out, and can change the value by a third or more.", "A separate calculation of its harmonic spectrum, by frozen waves, found no imaginary mode at its own wavevectors."]}, "run_times": {"this_property": ["Drawing of randomly displaced supercells: 2 s on 4 vCPUs (AMD EPYC).", "r²SCAN single point, 70 runs: from 8 s (80 atoms, 4 k-points) to 19 s (80 atoms, 2×2×2 k-mesh) on 16 vCPUs (AMD EPYC), summing to 14 min.", "r²SCAN single point, 20 runs: from 19 s (64 atoms, 4 k-points) to 48 s (48 atoms, 9 k-points) on 4 vCPUs, summing to 11 min.", "r²SCAN DFPT permittivity and Born charges with their ground state (16 atoms, 48 k-points, further k-points of its own for the field's response): 12 s on 16 vCPUs (AMD EPYC).", "phono3py and FourPhonon, phonon Boltzmann transport with three-phonon scattering and randomly sampled four-phonon processes, after a fit of force constants to given forces (16 atoms, 490 three-phonon q-points): 6.5 min on 16 vCPUs (Intel Xeon).", "Together these used 6.1 vCPU-hours."]}}